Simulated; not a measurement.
{"formula": "SrF2", "space_group": "Fm-3m", "property": "the electronic and static permittivities, Born charges and optical vibrations at Γ", "method": {"name": "the dielectric response, starting from the crystal as relaxed in revPBE+D3", "program": "our DFT code", "run_in": "revPBE+D3", "as_run": ["Our DFT code calculated the response to a field and the vibrations at Γ by perturbation theory in revPBE+D3, for the relaxed crystal."], "by_quantity": ["birefringence: revPBE+D3, of the electrons alone, at long wavelengths; in size", "refractive index: revPBE+D3, of the electrons alone, at long wavelengths"], "in_general": "Perturbation theory gives the electronic permittivity and, except in most magnets, the Born charges. Where it can't take the ground state's functional, another stands in. Harmonic vibrations give the ions' part. Against measurements, r²SCAN's electronic permittivity was typically 5% off (HSE06's 2%), at worst 31% high or 66% low, and the top frequency 3%. Across 120 crystals, r²SCAN's static permittivity was typically 4% off below 20, and 21% above. Our DFT code gives the electrons' response and force constants. A repeat uses VASP. Our own scripts take slopes where runs give only forces or Berry phases, impose symmetry and sum rules, find the modes, and apply Gonze and Lee's formulas."}, "notes": ["Our DFT code calculated the response to a field and the vibrations at Γ by perturbation theory in revPBE+D3, for the relaxed crystal."], "values": {"electronic_permittivity": 2.2, "static_permittivity": 7.8, "refractive_index": 1.484, "birefringence": 0, "lowest_optical_vibration_at_Γ_in_cm⁻¹": 196, "highest_vibration_at_Γ_without_the_longitudinal_shift_in_cm⁻¹": 274, "highest_vibration_at_Γ_with_the_longitudinal_shift_in_cm⁻¹": 369}, "structure": {"cell": {"a": 5.859}, "sites": [["Sr", "4a", 0, 0, 0], ["F", "8c", 0.25, 0.25, 0.25]], "relaxed_in": "revPBE+D3", "starting_structure": "a measured one from the Crystallography Open Database"}, "notes_on_the_results": {"notes": ["Electronic permittivity ε∞, with the ions held: 2.20. Well below the gap and above the vibrations, the mean gives a refractive index of 1.484.", "Born charges in e, as means over directions: Sr +2.41, F −1.21.", "Static permittivity, with the ions free and the cell held: 7.78. The ions' part comes from the vibration at 196 cm⁻¹, whose kinetic energy is 70% F and 30% Sr.", "Optical vibrations at Γ, without the longitudinal shift, in cm⁻¹: 196* (×3), 274 (×3). Those marked * are infrared-active. The lowest one's kinetic energy is 70% F and 30% Sr, and the highest one's 100% F. With the field that a long polar wave brings, the highest frequency in any direction is 369 cm⁻¹, and that vibration's kinetic energy is 70% F and 30% Sr."]}, "run_times": {"this_calculation": ["Our DFT code, revPBE+D3 DFPT Γ-point phonons, permittivity and Born charges with their ground state (3 atoms, 6×6×6 k-mesh): 4 s on 4 vCPUs (Intel Xeon)."]}}